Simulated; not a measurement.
{"formula": "RbAuBr2Cl", "space_group": "I4/mmm", "property": "refractive index and optical absorption", "method": {"name": "r²SCAN+rVV10 by independent particles, moved to HSE06's gap, without excitons, local fields, phonons or spin–orbit coupling", "program": "dft", "known_error": "In our tests on 54 crystals with direct gaps over 1.2 eV, it missed the refractive index measured below the gap by 3% on average, while Abbe numbers were about a quarter too high, and absorption near the edge was often only half the measured."}, "notes": ["If p, d or f levels of Au form a band edge, spin–orbit coupling mixes them, which can shrink the spread between polarisations.", "Coordinates of k are in the reciprocal axes of the conventional cell."], "caution": "Some of these results are doubtful; see the notes after them.", "structure": {"cell": {"a": 7.596, "c": 10.71}, "sites": [["Rb", "4d", 0, 0.5, 0.25], ["Au", "2a", 0, 0, 0], ["Au", "2b", 0, 0, 0.5], ["Br", "8h", 0.2318, 0.2318, 0], ["Cl", "4e", 0, 0, 0.2836]], "relaxed_in": "r²SCAN+rVV10", "starting_structure": "a calculated one from the Open Quantum Materials Database"}, "values": {"refractive_index_at_long_wavelengths": 3.53, "electronic_permittivity": 13.6, "refractive_index_at_589_nm": 1.4, "refractive_index_at_589_nm_by_polarisation": {"across c": 1.01, "along c": 2.18}, "birefringence_at_long_wavelengths": 2.256, "birefringence_at_589_nm": 1.169, "abbe_number": null, "onset_of_direct_absorption_at_1_per_μm_eV": 0.65, "onset_above_band_gap_eV": 0.05, "onset_of_direct_absorption_at_10_per_μm_eV": 0.74, "direct_absorption_at_589_nm_per_μm": 39, "efficiency_of_an_ideal_solar_cell_0.5_μm_thick_by_direct_absorption_percent": 18.2}, "ground_state": {"method": "r²SCAN+rVV10", "program": "dft", "energy_above_hull_meV_per_atom": 0, "magnetic_order": "none"}, "notes_on_the_results": {"notes": ["Every transition is moved up by 0.31 eV, which makes the least direct gap 0.65 eV, as in HSE06. The band gap in HSE06 is 0.59 eV, and without phonons nothing is absorbed between the two.", "The transition across r²SCAN+rVV10's least direct gap, at a point near k = (0.46, 0, 0.01), is allowed: its Kane energy 2|p|²/m is 3.53 eV, as a mean over polarisations (5.3 across c and 0.00 along c).", "Some polarisation reaches 1 per μm at 0.65 eV, and at 1.52 eV all of them do, a spread of 0.88 eV. By axis, it is first reached at 0.65 eV across c and 1.52 eV along c.", "Up to 8 eV, the mean ε₂, smoothed by 0.1 eV, has peaks of 16 at 0.9 eV, 17 at 1.6 eV and 2.3 at 5.3 eV.", "Light of 589 nm lies above the direct gap, so the index there is the real part of a complex one, which we haven't tested and which can change fast with the wavelength. The mean index doesn't rise from 656 nm to 486, where it is 1.73 and 1.27, so it has no Abbe number.", "The mean indices, the absorption, its onsets and the efficiency are from n and k averaged over the three principal polarisations, whose permittivities are the eigenvalues of the complex tensor. The electronic permittivity is the mean of those eigenvalues in the static limit, and so needn't be the mean index squared. At 589 nm the three polarisations have indices of 1.01, 1.01 and 2.18, and coefficients 4πk/λ of 58, 58 and 1.3 per μm. Where the polarisations differ much, a real film or powder can be far from their mean, depending on its grains' size and orientation. For the first and second polarisations, ε₁ is negative, and a flat face would reflect 65% of the light, so the coefficient says how fast light dies away inside the crystal, and not how much of a beam is absorbed. Strong transitions at lower photon energies push at least one polarisation's ε₁ near or below zero there. Local fields and those transitions' lifetimes would move and weaken that resonance, so the values at this wavelength are only rough.", "Sunlight (AM1.5G) offers 62.6 mA/cm² above the band gap of 0.59 eV, of which a film 500 nm thick on a mirror, with no reflection at its front, absorbs 61.1 by direct transitions. With only the radiative loss of a perfect absorber with that gap, a film's efficiency would be 18.2%.", "Where absorption is strong near so narrow a direct gap, a small error in that gap changes the index greatly, even at long wavelengths. So the index, the permittivity and any birefringence may be far off.", "The onsets share the error of HSE06's gap. In our one test on a compound with trivalent Cu, Ag or Au, the mixed-valent AgO, HSE06's gap was a few tenths of an eV narrower than the measured one. But that measurement is probably of its wider, direct gap, so the test may show no error. HSE06 often overstates other metals' gaps between d levels.", "The remaining notes are on the crystal's structure and ground state.", "In r²SCAN+rVV10, a gap as narrow as this crystal's is often half the real one, or less."]}, "run_times": {"this_property": ["HSE06 single point with band energies, 3 runs (10 atoms, 75 k-points): from 29 s (bands at 3 k-points) to 42 s (bands at 12 k-points) on 16 vCPUs (Intel Xeon), summing to 1.9 min.", "r²SCAN+rVV10 single point with independent-particle optics (10 atoms, 5×5×5 k-mesh, 104 bands, k·p interpolation between the k-points): 1.7 min on 4 vCPUs (Intel Xeon).", "r²SCAN+rVV10 single point with independent-particle optics (10 atoms, 5×5×5 k-mesh, 1 k-point for the optics, 14 empty bands): 88 s on 4 vCPUs (Intel Xeon).", "Together these used 43 vCPU-minutes."]}}